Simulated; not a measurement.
{"material": "Ca6Cu2Sn7", "space_group": "C2/m (12)", "method": "Plane-wave PAW DFT in our DFT code, on a perfect, fully ordered crystal, which may really be disordered, or stable only at another pressure or temperature. The main method, r²SCAN, relaxed it at 0 K within its space group, and searched its primitive cell for a lower electronic or magnetic state. Its Fermi surface is in r²SCAN, PBEsol, LAK (the meta-GGA of Lebeda, Aschebrock and Kümmel), HSE06 and r²SCAN with spin–orbit coupling, all from that structure and any moments, with no further search. Spin–orbit coupling is left out unless it's named. The interpolated bands were cut into sheets at a row of energies, for a thermal mean at 295 K, and Chambers's formula was summed over the electrons' semiclassical orbits on them, without magnetic breakdown. Except in any section on phonons, the scattering isn't calculated. Every state is assumed to have either the same mean free path λ or the same relaxation time, whose size then cancels from the weak-field Hall coefficient. In r²SCAN, PBEsol, LAK, HSE06 and r²SCAN with spin–orbit coupling the sheets are the program's coarser ones, since the run with the usual ones failed. The Hall tensors for assumed scattering in r²SCAN, PBEsol, LAK, HSE06 and r²SCAN with spin–orbit coupling, at 295 and 0 K, and any bands' parts of them, come instead from further runs, in which our own code summed the weak-field limit of Chambers's formula over the sheets' triangles, with no orbits. Those sheets were cut at the usual accuracy.", "definitions": "The Hall tensor R is that of E = (R B) × J, and is negative for electrons. Its mean is a third of its trace. The Hall density is 1/|eR|, from that mean, and counts the carriers only for a single round pocket. ρλ is the resistivity times an equal path, and its mean is that of the mean conductivity. The Hall mobility is the size of the mean R over the mean resistivity, so in an anisotropic metal it mixes directions. It's left out where the anisotropy is extreme, or puts it above the mobility for every choice of axes. The ballistic conductance is per area of the named plane. x lies along a, y in the plane of a and b, and z at right angles to both.", "tests": "Our tests, as shares of a Hall tensor's largest component (or of 0.5e-10 m³/C, if that is more), for assumed scattering: in the main method, finer meshes and sheets moved about 4,000 metals' tensors at 0 K by a median 0.3%, about one in 100 by over 10%, and the worst by 56%. Our own sum over the triangles stands in for the orbits where the usual sheets failed, where ρλ differs over tenfold between directions, or where the tensors at 0 and 295 K lie very far apart. In PBEsol, VASP with BoltzTraP2 repeated 131 cells of up to 8 atoms within a median 2.5% for equal paths and 5% for equal times, though a tenth were over about 20% off, and the worst 73%. The finer settings moved the mean transverse magnetoresistance at 100 T nm by a median 0.3% of itself and up to 20%, where it's over 0.001%. HSE06's k-mesh is twice as coarse as the others', and neither it nor the phonons' meshes were tested.", "lab_check": "Our Hall coefficients missed their lab check, which was fixed beforehand for equal paths. In 15 nonmagnetic compounds at room temperature, two of them silicides and none an aluminide, the main method's differed from the measured ones by a median 59%, with one sign wrong, and 5 of 14 elements' signs were wrong too. For equal times the compounds' differed by 57%, with no sign wrong. With the phonons' own scattering they differed by 39%, with no sign wrong, in the 14 that gave a value. Most of the measurements are of films or were read off figures, and three doubtful ones were left out. Other studies of three of our worst misses, which we looked for only afterwards, differ from those used by up to tenfold and lie nearer to ours, so these figures may overstate our errors up to twofold.", "doubts": ["Some of these results are doubtful; see the notes after them."], "with_the_phonons'_scattering": "Its phonons weren't calculated, so its stability is unchecked too.", "Hall_coefficient_at_295_K_for_assumed_scattering_1e-10_m3_C": {"r²SCAN": {"equal_mean_free_paths": {"xx": 22.4, "xz": 0.405, "yy": 13.3, "zx": 0.467, "zz": -0.702, "mean": 11.7}, "equal_relaxation_times": {"xx": 14.1, "xz": -3.05, "yy": 6.56, "zx": 0.055, "zz": -1.87, "mean": 6.27}}, "PBEsol": {"equal_mean_free_paths": {"xx": 20.3, "xz": 0.578, "yy": 10.3, "zx": 0.279, "zz": -0.172, "mean": 10.1}, "equal_relaxation_times": {"xx": 9.81, "xz": -3.02, "yy": 3.82, "zx": -0.097, "zz": -1.87, "mean": 3.92}}, "LAK": {"equal_mean_free_paths": {"xx": 20.6, "xz": 0.463, "yy": 12.5, "zx": 0.447, "zz": -0.892, "mean": 10.7}, "equal_relaxation_times": {"xx": 14.9, "xz": -3.52, "yy": 6.63, "zx": 0.043, "zz": -1.66, "mean": 6.63}}, "HSE06": {"equal_mean_free_paths": {"xx": 22.1, "xz": 0.85, "yy": 11.4, "zx": 0.398, "zz": 0.617, "mean": 11.4}, "equal_relaxation_times": {"xx": 15.9, "xz": -2.6, "yy": 8.52, "zx": 0.085, "zz": -1.17, "mean": 7.75}}, "r²SCAN with spin–orbit coupling": {"equal_mean_free_paths": {"xx": 21.1, "xz": 0.577, "yy": 11.2, "zx": 0.407, "zz": -0.935, "mean": 10.4}, "equal_relaxation_times": {"xx": 14.0, "xz": -1.15, "yy": 5.44, "zx": 0.121, "zz": -2.75, "mean": 5.56}}}, "its_mean_for_equal_paths": {"sign": "All 5 methods with a value have it positive, though they share that assumption.", "range_across_methods_1e-10_m3_C": 1.6, "as_percent_of_their_mean_size": 15.0}, "from_that_mean": {"r²SCAN": {"sign": "as of holes", "Hall_density_1e22_per_cm3": 0.535, "Hall_density_per_atom": 0.143, "Hall_mobility_for_each_nm_of_path_cm2_V_s": 3.94}, "PBEsol": {"sign": "as of holes", "Hall_density_1e22_per_cm3": 0.616, "Hall_density_per_atom": 0.164, "Hall_mobility_for_each_nm_of_path_cm2_V_s": 3.54}, "LAK": {"sign": "as of holes", "Hall_density_1e22_per_cm3": 0.582, "Hall_density_per_atom": 0.155, "Hall_mobility_for_each_nm_of_path_cm2_V_s": 3.6}, "HSE06": {"sign": "as of holes", "Hall_density_1e22_per_cm3": 0.549, "Hall_density_per_atom": 0.146}, "r²SCAN with spin–orbit coupling": {"sign": "as of holes", "Hall_density_1e22_per_cm3": 0.597, "Hall_density_per_atom": 0.159, "Hall_mobility_for_each_nm_of_path_cm2_V_s": 3.32}}, "by_band_in_r²SCAN_for_equal_paths": {"about": "The bands near the Fermi level, upwards in energy, but for those with next to no part. Two that a screw axis sticks together on a face of the zone count as one.", "bands": [{"percent_of_the_conductivity": 0.1, "part_of_the_mean_Hall_coefficient_1e-10_m3_C": 0.211}, {"percent_of_the_conductivity": 3.9, "part_of_the_mean_Hall_coefficient_1e-10_m3_C": 7.15}, {"percent_of_the_conductivity": 30.2, "part_of_the_mean_Hall_coefficient_1e-10_m3_C": 8.53}, {"percent_of_the_conductivity": 22.3, "part_of_the_mean_Hall_coefficient_1e-10_m3_C": -2.78}, {"percent_of_the_conductivity": 23.8, "part_of_the_mean_Hall_coefficient_1e-10_m3_C": 0.138}, {"percent_of_the_conductivity": 19.7, "part_of_the_mean_Hall_coefficient_1e-10_m3_C": -1.58}]}, "magnetoresistance": {"about": "The rise of the resistivity in a field, in % and to no finer than 0.001, for equal paths. It depends only on the field times the path. A mean is over fields and currents along x, y and z. These values have no lab check.", "transverse_mean": {"r²SCAN": {"100 T nm": 3.6, "1000 T nm": 89.0}, "PBEsol": {"100 T nm": 3.7, "1000 T nm": 88.0}, "LAK": {"100 T nm": 3.4, "1000 T nm": 87.0}, "HSE06": {"100 T nm": 3.4, "1000 T nm": 80.0}, "r²SCAN with spin–orbit coupling": {"100 T nm": 2.8, "1000 T nm": 87.0}}, "longitudinal_mean": {"r²SCAN": {"100 T nm": 1.8, "1000 T nm": 24.0}, "PBEsol": {"100 T nm": 1.8, "1000 T nm": 25.0}, "LAK": {"100 T nm": 1.8, "1000 T nm": 24.0}, "HSE06": {"100 T nm": 1.8, "1000 T nm": 23.0}, "r²SCAN with spin–orbit coupling": {"100 T nm": 1.3, "1000 T nm": 21.0}}, "in_r²SCAN_at_100_T_nm": {"field along x": {"current along x": 0.85, "current along y": 0.61, "current along z": 6.2}, "field along y": {"current along x": 1.0, "current along y": 0.59, "current along z": 3.0}, "field along z": {"current along x": 6.6, "current along y": 4.0, "current along z": 4.0}}}, "Fermi_surface": {"r²SCAN": {"rho_lambda_1e-16_ohm_m2": {"xx": 26.7, "xz": -5.21, "yy": 16.7, "zx": -5.21, "zz": 280.0, "mean": 29.6}, "mean_speed_1e5_m_s": 7.55, "ballistic_conductance_1e15_S_m2": {"(001)": 0.0588, "(100)": 0.261, "(010)": 0.367, "(110)": 0.354, "(101)": 0.187, "(011)": 0.345, "(111)": 0.332}}, "PBEsol": {"rho_lambda_1e-16_ohm_m2": {"xx": 26.1, "xz": -2.32, "yy": 16.2, "zx": -2.32, "zz": 221.0, "mean": 28.7}, "mean_speed_1e5_m_s": 6.88, "ballistic_conductance_1e15_S_m2": {"(001)": 0.069, "(100)": 0.268, "(010)": 0.377, "(110)": 0.364, "(101)": 0.193, "(011)": 0.355, "(111)": 0.342}}, "LAK": {"rho_lambda_1e-16_ohm_m2": {"xx": 27.2, "xz": -5.73, "yy": 16.5, "zx": -5.73, "zz": 305.0, "mean": 29.8}, "mean_speed_1e5_m_s": 7.61, "ballistic_conductance_1e15_S_m2": {"(001)": 0.0566, "(100)": 0.256, "(010)": 0.367, "(110)": 0.355, "(101)": 0.182, "(011)": 0.345, "(111)": 0.333}}, "HSE06": {"rho_lambda_1e-16_ohm_m2": {"xx": 26.2, "xz": -5.12, "yy": 16.1, "zx": -5.12, "zz": 334.0, "mean": 29.0}, "mean_speed_1e5_m_s": 8.81, "ballistic_conductance_1e15_S_m2": {"(001)": 0.0541, "(100)": 0.267, "(010)": 0.379, "(110)": 0.366, "(101)": 0.188, "(011)": 0.356, "(111)": 0.343}}, "r²SCAN with spin–orbit coupling": {"rho_lambda_1e-16_ohm_m2": {"xx": 29.3, "xz": -4.79, "yy": 17.3, "zx": -4.79, "zz": 302.0, "mean": 31.4}, "mean_speed_1e5_m_s": 7.32, "ballistic_conductance_1e15_S_m2": {"(001)": 0.0552, "(100)": 0.239, "(010)": 0.35, "(110)": 0.338, "(101)": 0.171, "(011)": 0.329, "(111)": 0.317}}}, "at_0_K": {"Hall_coefficient_1e-10_m3_C": {"r²SCAN": {"equal_mean_free_paths": {"xx": 26.1, "xz": -2.75, "yy": 24.0, "zx": 0.282, "zz": -0.248, "mean": 16.6}, "equal_relaxation_times": {"xx": 16.3, "xz": -4.2, "yy": 8.98, "zx": 0.05, "zz": -1.87, "mean": 7.79}}}, "largest_change_of_a_component_with_finer_meshes_and_sheets_in_r²SCAN": {"equal_mean_free_paths": {"1e-10_m3_C": 0.37, "percent_of_the_largest_component": 1.4}, "equal_relaxation_times": {"1e-10_m3_C": 0.46, "percent_of_the_largest_component": 2.8}}}, "copper_calculated_likewise": {"Hall_coefficient_at_295_K_1e-10_m3_C": {"with_the_phonons'_scattering": {"r²SCAN": -0.399, "PBEsol": -0.389, "RPBE": -0.477}, "equal_mean_free_paths": {"r²SCAN": -0.357, "PBEsol": -0.358, "LAK": -0.35, "HSE06": -0.375}, "equal_relaxation_times": {"r²SCAN": -0.452, "PBEsol": -0.453, "LAK": -0.444, "HSE06": -0.472}}, "transverse_magnetoresistance_at_100_T_nm_percent": {"r²SCAN": 0.027, "PBEsol": 0.027, "LAK": 0.027, "HSE06": 0.028}}, "structure_in_r²SCAN": {"conventional_cell": {"lengths_A": [14.2468, 4.5626, 12.3455], "angles_deg": [90.0, 93.99, 90.0]}, "primitive_vectors_A": [[7.1234, -2.2813, 0.0], [7.1234, 2.2813, 0.0], [-0.859, 0.0, 12.3156]], "fractional_sites": [["Ca", 0.1961, 0.1961, 0.7944], ["Ca", 0.8039, 0.8039, 0.2056], ["Ca", 0.3636, 0.3636, 0.4977], ["Ca", 0.6364, 0.6364, 0.5023], ["Ca", 0.4612, 0.4612, 0.7995], ["Ca", 0.5388, 0.5388, 0.2005], ["Cu", 0.1697, 0.1697, 0.1099], ["Cu", 0.8303, 0.8303, 0.8901], ["Sn", 0.0, 0.0, 0.0], ["Sn", 0.0105, 0.0105, 0.6183], ["Sn", 0.9895, 0.9895, 0.3817], ["Sn", 0.1822, 0.1822, 0.3234], ["Sn", 0.8178, 0.8178, 0.6766], ["Sn", 0.3402, 0.3402, 0.0188], ["Sn", 0.6598, 0.6598, 0.9812]]}, "notes_on_the_results": {"doubts": ["In HSE06 the program warned of a possible lower state, with a gap or unpaired spins, though true metals can get that warning too. None was searched for.", "In r²SCAN its ρλ differs 17-fold between directions, so a polycrystal's Hall coefficient can lie far from this mean.", "In HSE06 it conducts so poorly in some direction that the Hall components with the current or the Hall voltage along it, and so their mean, may be numerically unsure."]}, "run_times": ["r²SCAN relaxation of the crystal, with a search for lower electronic states, in our DFT code (15 atoms): 880 s on 32 vCPUs (Intel Xeon).", "r²SCAN Fermi sheets at 295 K, with their orbits in a magnetic field, in our DFT code, in which at least one calculation stopped for want of memory: 202 s on 16 vCPUs (AMD EPYC).", "r²SCAN Fermi sheets at 295 K, with their orbits in a magnetic field, in our DFT code (15 atoms): 96 s on 16 vCPUs (AMD EPYC).", "r²SCAN Fermi sheets at 0 K, with their orbits in a magnetic field, in our DFT code, 2 runs (15 atoms): 110 to 333 s each on 16 vCPUs (AMD EPYC 9755, Intel Xeon).", "PBEsol Fermi sheets at 295 K, with their orbits in a magnetic field, in our DFT code, in which at least one calculation stopped for want of memory: 298 s on 16 vCPUs (Intel Xeon).", "PBEsol Fermi sheets at 295 K, with their orbits in a magnetic field, in our DFT code (15 atoms): 151 s on 16 vCPUs (Intel Xeon).", "LAK Fermi sheets at 295 K, with their orbits in a magnetic field, in our DFT code, in which at least one calculation stopped for want of memory: 328 s on 16 vCPUs (Intel Xeon).", "LAK Fermi sheets at 295 K, with their orbits in a magnetic field, in our DFT code (15 atoms): 166 s on 16 vCPUs (Intel Xeon).", "HSE06 Fermi sheets at 295 K, with their orbits in a magnetic field, in our DFT code, in which at least one calculation stopped for want of memory: 768 s on 16 vCPUs (Intel Xeon).", "HSE06 Fermi sheets at 295 K, with their orbits in a magnetic field, in our DFT code (15 atoms): 277 s on 16 vCPUs (AMD EPYC 9755).", "r²SCAN with spin–orbit coupling Fermi sheets at 295 K, with their orbits in a magnetic field, in our DFT code, in which at least one calculation stopped for want of memory: 990 s on 16 vCPUs (Intel Xeon).", "r²SCAN with spin–orbit coupling Fermi sheets at 295 K, with their orbits in a magnetic field, in our DFT code (15 atoms): 300 s on 16 vCPUs (Intel Xeon).", "r²SCAN Fermi sheets at 295 K, for the sum over their triangles, in our DFT code (15 atoms): 1,192 s on 16 vCPUs (Intel Xeon).", "PBEsol Fermi sheets at 295 K, for the sum over their triangles, in our DFT code (15 atoms): 572 s on 16 vCPUs (AMD EPYC).", "LAK Fermi sheets at 295 K, for the sum over their triangles, in our DFT code (15 atoms): 665 s on 16 vCPUs (AMD EPYC).", "HSE06 Fermi sheets at 295 K, for the sum over their triangles, in our DFT code (15 atoms): 2,897 s on 16 vCPUs (Intel Xeon).", "r²SCAN with spin–orbit coupling Fermi sheets at 295 K, for the sum over their triangles, in our DFT code, in which at least one calculation stopped for want of memory: 336 s on 16 vCPUs (Intel Xeon).", "r²SCAN with spin–orbit coupling Fermi sheets at 295 K, for the sum over their triangles, in our DFT code (15 atoms): 1,693 s on 32 vCPUs (Intel Xeon).", "r²SCAN Fermi sheets at 0 K, for the sum over their triangles, in our DFT code (15 atoms): 162 s on 16 vCPUs (AMD EPYC)."]}